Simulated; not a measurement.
{"fragment": "I", "formula": "I", "face": "Al₃Sc(111)", "about": "Part of a network of reactions for the thermal atomic layer deposition of Al3Sc on itself. The slab was cut from the crystal at rev-vdW-DF2's lattice (a = 4.094 Å), and is 7.3 Å thick, with its lowest 50% of atoms held and Al and Sc outermost. In rev-vdW-DF2 it had the lowest surface energy of 9 endings of 5 low-index faces that aren't polar, each in its smallest cell, at chemical potentials midway between those of the film's equilibria with its two neighbouring solids. In rev-vdW-DF2's tests of this slab with Cl, CO and an adatom, a finer k-mesh than the energies' moved an energy of adsorption by up to 0.03 eV (2.3%), a wider cell (where the site was the same) by 0.04 eV (2.8%), and more held layers by 0.11 eV (7.6%), where the percentages are of those energies' mean size.", "method": "Plane-wave PAW DFT. rev-vdW-DF2 made the structures and vibrations, from starts that learned potentials proposed, and r²SCAN+rVV10, optB88-vdW and RPBE are single points on those structures. optB88-vdW is close kin to rev-vdW-DF2, so their agreement shows little, and RPBE has no dispersion, so it binds large fragments too weakly. A star marks what is adsorbed. Each fragment is alone in its cell on a clean face, where a film that grows is crowded and rough. Energies are electronic, with no zero-point energy unless they say so. The slab is Al48Sc16, with its lowest 32 atoms held, in a cell of 1.16 nm² by 22.5 Å, with a dipole correction. Its k-mesh is 2×2 shifted for structures and 3×3 shifted for energies, which are extrapolated from a Gaussian smearing of 0.2 eV. Each energy had a search for lower electronic states. rev-vdW-DF2's also tested for a magnet, and the other methods have spin only where it found one. Free molecules and solids were relaxed in rev-vdW-DF2 too, in cells and meshes of their own, and each method has one cutoff for them and the slab. Atoms count as bonded within 1.22 times the sum of their covalent radii plus 0.1 Å, and hollows of different stacking aren't told apart. Wavenumbers are with the slab held still, so by the reduced mass the stretch of a bond to one of its atoms is too low, by up to about half where that atom is much the lighter.", "search": "The learned potential PET-MAD relaxed 32 starts, which were made by docking it at random sites. Another learned potential relaxed 48 more starts. DFT relaxed 3 of the proposed structures.", "known_errors": ["Against 9 binding energies of H, O and small molecules on Ru, Rh and Ir, derived from measurements, the mean absolute error was 0.33 eV (29% of the mean size) in rev-vdW-DF2, 0.49 (43%) in r²SCAN+rVV10, 0.33 (29%) in optB88-vdW and 0.29 (25%) in RPBE. In rev-vdW-DF2, all of them were too strong. RPBE's error is mostly that of NH₃ and two alkanes, which it binds too weakly or not at all. In rev-vdW-DF2, 7 differences between them of over 0.2 eV (0.61 on average) were 25% off, and 100% had the right sign. So rev-vdW-DF2 missed our pass mark (0.2 eV and 25%, with differences under 50% off and 85% right in sign). Trends between faces are barely tested. No measured case had a halogen, a precursor or a large ligand, or was on Mo or a compound.", "A random 75 early fragments were searched again, about three times as hard and from another seed. In rev-vdW-DF2 that found a state over 0.1 eV lower (3% of a mean formation energy) in 6 of them, by at most 0.8 eV. The larger ones among them had had about 50 to 65 starts on PET-MAD, where later ones have 112."], "adsorption_energy_eV": {"reaction": "I(g) → I*", "unpaired_electrons_in_the_gas": 1, "rev-vdW-DF2": -3.06, "r²SCAN+rVV10": -3.1, "optB88-vdW": -3.06, "RPBE": -2.51, "range": "0.59 eV, 20% of their mean size (0.04 eV without RPBE)", "signs": "agree"}, "formation_energy_eV": {"reaction": "HI(g) → I* + 0.5 H2(g)", "rev-vdW-DF2": -1.93, "r²SCAN+rVV10": -2.01, "optB88-vdW": -1.98, "RPBE": -1.48, "range": "0.53 eV, 29% of their mean size (0.08 eV without RPBE)", "signs": "agree"}, "desorption": {"about": "Whole, by detailed balance with an ideal gas, assuming that every collision sticks with no barrier, on 15 sites a nm². It may react sooner. The adsorbate's atoms vibrate harmonically on a rigid slab, with imaginary modes and those under 50 cm⁻¹ raised to that, which understates the entropy of what is loosely bound.", "°C": [200, 300, 400], "rev-vdW-DF2_zero_point_change_on_adsorbing_eV": 0.01, "free_energy_of_adsorption_at_10_Pa_eV": {"rev-vdW-DF2": [-2.08, -1.88, -1.68], "r²SCAN+rVV10": [-2.12, -1.92, -1.72], "optB88-vdW": [-2.08, -1.88, -1.67], "RPBE": [-1.54, -1.33, -1.13]}, "log10_rate_constant_per_s": {"rev-vdW-DF2": [-18.3, -12.7, -8.8], "r²SCAN+rVV10": [-18.7, -13.0, -9.1], "optB88-vdW": [-18.3, -12.7, -8.8], "RPBE": [-12.5, -7.9, -4.7], "range": [6.2, 5.1, 4.4], "range_without_RPBE": [0.4, 0.3, 0.3]}}, "in_rev-vdW-DF2": {"bonded": "I to 2 Al and 1 Sc", "bonds_to_the_slab_Å": {"I1–Sc(s)": [2.88], "I1–Al(s)": [3.02, 3.03]}, "bader_charge_e": -0.63, "work_function_eV": {"clean": 4.43, "with_it": 4.48}, "d_band_centre_of_the_bonded_atoms_when_clean_eV": 1.95, "largest_move_of_a_slab_atom_Å": 0.12, "wavenumbers_cm-1": "26 47 103", "structure_Å": "I1 0.00 0.00 2.32; Sc(s) 1.36 -0.80 -0.10; Al(s) -1.62 -0.88 -0.09; Al(s) -0.06 1.82 -0.09"}, "run_times": ["a search for a fragment's poses with the learned potential PET-MAD (65 atoms): 50 s on 16 vCPUs (AMD EPYC).", "relaxations with a learned potential, and not DFT (65 atoms): 4 s on one shared H100.", "rev-vdW-DF2 relaxation of a slab, 4 runs (64 to 65 atoms): 17 to 66 s each on 16 vCPUs (AMD EPYC).", "rev-vdW-DF2 single point on a slab, with a search for lower electronic states, 3 runs (64 to 65 atoms): 12 to 190 s each on 16 vCPUs (AMD EPYC).", "r²SCAN+rVV10 single point on a slab, with a search for lower electronic states, 2 runs (64 to 65 atoms): 69 to 125 s each on 16 vCPUs (AMD EPYC).", "optB88-vdW single point on a slab, with a search for lower electronic states, 2 runs (64 to 65 atoms): 29 to 35 s each on 16 vCPUs (AMD EPYC).", "RPBE single point on a slab, with a search for lower electronic states, 2 runs (64 to 65 atoms): 19 to 25 s each on 16 vCPUs (AMD EPYC).", "rev-vdW-DF2 force constants of an adsorbate by finite differences in the DFT code (65 atoms): 47 s on 16 vCPUs (AMD EPYC)."]}